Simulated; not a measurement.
{"formula": "MgTi2Pt3", "space_group": "P4/mmm", "property": "plasma frequency and Fermi velocity", "method": {"name": "r²SCAN", "program": "The DFT code and BoltzTraP2 26.3.1", "known_error": "In our tests on 28 metals, its plasma frequencies missed the measured ones by 13% in the median and were mostly too high, most of all in the magnets Fe and FeSn, at 1.7 and 2.6 times the measured."}, "notes": ["BoltzTraP2 interpolated the bands from 540 irreducible k-points. The sums over the Fermi surface are at 300 K, without spin–orbit coupling. The plasma frequency is Drude's, unscreened. All electrons are taken to have one mean free path λ, which isn't calculated. Correlations that make electrons heavier are left out.", "These are the figures of the magnetic order that is given, and can change much with that order.", "The remaining notes are on the crystal's structure and ground state.", "r²SCAN can give a metal moments that are too large, or that the real one lacks, and can choose the wrong order."], "values": {"plasma_frequency_eV": 4.88, "rms_fermi_velocity_1e5_m_per_s": 5.7, "resistivity_times_mean_free_path_1e-16_ohm_m2": 12.5, "lowest_plasma_frequency_eV": 4.79, "highest_plasma_frequency_eV": 5.05, "resistivity_times_mean_free_path_along_best_axis_1e-16_ohm_m2": 11.9, "resistivity_times_mean_free_path_along_worst_axis_1e-16_ohm_m2": 12.7}, "structure": {"cell": {"a": 2.86, "c": 11.32}, "sites": [["Mg", "1a", 0, 0, 0], ["Ti", "2g", 0, 0, 0.3305], ["Pt", "1d", 0.5, 0.5, 0.5], ["Pt", "2h", 0.5, 0.5, 0.1685]], "relaxed_in": "r²SCAN", "starting_structure": "a calculated one from the Alexandria database"}, "ground_state": {"method": "r²SCAN", "program": "dft", "energy_above_hull_meV_per_atom": 10, "magnetic_order": "antiferromagnetic"}, "notes_on_the_results": {"notes": ["The plasma frequency is 4.79 eV in the ab plane and 5.05 along c, with a root mean square of 4.88. On their own k-mesh, these sums have 0.43 states per eV and atom at the Fermi level.", "The resistivity times λ is 12.7 × 10⁻¹⁶ Ω m² in the ab plane and 11.9 along c, with a harmonic mean of 12.5."]}, "run_times": {"this_property": ["r²SCAN single point with band energies (6 atoms, 864 k-points, bands at 90 k-points, spin-polarised): 42 s on 4 vCPUs (AMD EPYC).", "r²SCAN single point with band energies, 4 runs (6 atoms, 864 k-points, spin-polarised): from 13 s (bands at 207 k-points) to 22 s (bands at 320 k-points) on 16 vCPUs (AMD EPYC), summing to 73 s.", "BoltzTraP2, band interpolation and Boltzmann transport, 3 runs (6 atoms): from 18 s (16 bands, 90 irreducible k-points) to 25 s (18 bands, 540 irreducible k-points) on 4 vCPUs (AMD EPYC), summing to 64 s.", "Together these used 27 vCPU-minutes."]}}